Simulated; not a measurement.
{"formula": "SnS2", "space_group": "P-3m1", "property": "the volume at which its energy is least, and the bulk modulus", "method": {"name": "AFQMC on the volume, starting from the crystal as relaxed in r²SCAN+rVV10", "program": "Our DFT code; VASP 6.6.1", "by_quantity": ["volume: AFQMC; in a supercell of 9 atoms, carried to the infinite crystal by the RPA"], "in_general": "Auxiliary-field quantum Monte Carlo (AFQMC), without a constraint, in a supercell of up to 168 electrons, carried to the infinite crystal by Hartree–Fock and the random-phase approximation (RPA). It takes three volumes, without vibrations. For twelve simple crystals its volumes lay 0.9% above the measurements in Goldzak et al. (2022) on average, and r²SCAN's 1.2%. Its bulk moduli missed by 2% (at most 8%), and r²SCAN's by 3%. Our DFT code does the random walk, with harder atomic datasets than a ground state's, at their own cutoff. VASP gives Hartree–Fock and the RPA. Our own scripts choose the supercells, extrapolate in the basis and the k-mesh, and add the parts.", "caveats": ["Our DFT code calculated the energy by auxiliary-field quantum Monte Carlo (AFQMC) at 20.88, 23.08 and 25.50 Å³ per atom, in a supercell of 9 atoms at one k-point, with a basis made from PBEsol's orbitals. VASP carried it to the infinite crystal by the random-phase approximation (RPA) on Hartree–Fock orbitals. The cell's shape changes as it does under a slight pressure in r²SCAN+rVV10. At each volume, r²SCAN+rVV10 relaxed the atoms.", "The errors are judged from the walk's noise, and from our tests on other crystals against measurements and in larger supercells."]}, "notes": ["Our DFT code calculated the energy by auxiliary-field quantum Monte Carlo (AFQMC) at 20.88, 23.08 and 25.50 Å³ per atom, in a supercell of 9 atoms at one k-point, with a basis made from PBEsol's orbitals. VASP carried it to the infinite crystal by the random-phase approximation (RPA) on Hartree–Fock orbitals. The cell's shape changes as it does under a slight pressure in r²SCAN+rVV10. At each volume, r²SCAN+rVV10 relaxed the atoms.", "The errors are judged from the walk's noise, and from our tests on other crystals against measurements and in larger supercells. The curve's shape is r²SCAN+rVV10's: the volume takes only its slope from AFQMC, and the bulk modulus its curvature too."], "values": {"volume_by_AFQMC_in_Å³_per_atom": 22.73, "correction_by_AFQMC_to_the_volume_in_%": -1.5, "bulk_modulus_by_AFQMC_in_GPa": null}, "structure": {"cell": {"a": 3.661, "c": 5.965}, "sites": [["Sn", "1a", 0, 0, 0], ["S", "2d", "1/3", "2/3", 0.2455]], "relaxed_in": "r²SCAN+rVV10", "starting_structure": "a measured one from the Crystallography Open Database"}, "notes_on_the_results": {"notes": ["Volume by AFQMC: 22.73 ± 0.35 Å³ per atom, with the atoms at rest, which is 1.5% smaller than r²SCAN+rVV10's 23.08. The difference is no more than the error, so it doesn't settle which volume is the larger.", "Bulk modulus by AFQMC: no value, since its error is over 15%. The three energies give 26 ± 6 GPa, which is too unsure to count as a value.", "From the smallest volume to the largest, AFQMC's energy changes by −1 meV per atom, and r²SCAN+rVV10's by −12. Of AFQMC's, Hartree–Fock gives −129, the RPA's correlation 116 and the walk 12.", "Found in the same way, and set against r²SCAN+rVV10's, the volume with Hartree–Fock alone is far over 5% larger, and with the RPA on Hartree–Fock orbitals it is about the same."], "on_the_method": {"uncertainty_of_the_calculation": {"volume": "0.35 Å³ per atom"}}}, "run_times": {"this_calculation": ["Our DFT code, PBEsol ground state (3 atoms, 48 k-points): 1 s on 4 vCPUs (Intel Xeon).", "Our DFT code, r²SCAN+rVV10 relaxation in a fixed cell, 5 runs (3 atoms, 700 k-points): from 4 s (1 step) to 48 s (4 steps) on 4 vCPUs (Intel Xeon), summing to 84 s.", "Our DFT code, free-projection AFQMC energy with its PBEsol orbitals, 3 runs (9 atoms, 1 k-point, 48 correlated electrons, 156 orbitals): from 5.9 min to 7.4 min (both of those: statistical error of 0.8 meV per atom) on 16 vCPUs (Intel Xeon), summing to 19 min."]}}